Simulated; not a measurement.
{"formula": "ZnIn2SnSb4", "space_group": "I-42m", "property": "lattice thermal conductivity", "of": {"temperature_K": 300}, "method": {"name": "the phonons' Boltzmann equation with three-phonon, four-phonon and isotope scattering, and wave-like tunnelling between branches, on forces from r²SCAN+rVV10", "program": "The DFT code, phono3py 4.13 and FourPhonon 1.3, with our own scripts for the force constants", "known_error": "In our test of r²SCAN near 300 K on 44 crystals that are bonded in three dimensions, it lay typically 13% above single crystals' measured values and 50% above polycrystals', and one in ten was off by a factor of 2."}, "notes": ["The crystal is taken as perfectly ordered, and any mixing of its elements on one kind of site, as in a solid solution, would usually lower the conductivity, and greatly if their masses differ widely.", "The conductivity is a mean over directions, for the perfect lattice as it is at 0 K, whether or not that survives to this temperature.", "The force constants were fitted to the forces in 140 randomly displaced supercells, without the long-range forces of Born charges, for which the crystal's gap in r²SCAN+rVV10 is too narrow.", "The strongest bonds set the cubic forces' share, which says little of a loosely held atom.", "The carriers' medians are weighted by the heat that each mode carries, and that of the free path needn't be the product of the other two. These medians follow whichever modes still carry the heat, so more scattering can raise them.", "Branches are counted from the lowest at each wavevector.", "The phonons' mesh has 1,210 wavevectors, and a listed mode's share of the heat is that of all its equivalent wavevectors together. The modes nearest Γ also stand for the longer waves that the mesh misses, so their shares, and those of the lowest frequencies, depend on the mesh. The four-phonon rates are sampled at random, so the lifetime and share of a mode that is scattered mostly that way can be far off.", "Tunnelling between branches is in the conductivity, and is left out of the shares of the heat and of the medians.", "The grains' walls are taken to scatter every phonon. The values by axis within one grain have the bulk crystal's tunnelling.", "Wavevectors q are in the reciprocal axes of the conventional cell.", "The values leave out spin–orbit coupling.", "The remaining notes are on the crystal's structure and ground state.", "With spin–orbit coupling a gap in r²SCAN+rVV10 is usually too narrow, so it needn't be nearer the real one than the gap without."], "caution": "The crystal's structure or ground state is in some doubt; see the notes after the results.", "values": {"conductivity_W_per_m_K": 11, "conductivity_by_axis_W_per_m_K": {"a": 11, "b": 11, "c": 11}, "isotopically_pure_conductivity_W_per_m_K": 11, "conductivity_in_100_nm_grains_W_per_m_K": 4.4, "conductivity_by_axis_within_one_100_nm_grain_W_per_m_K": {"a": 4.5, "b": 4.5, "c": 4.1}, "frequency_below_which_heat_is_carried_in_100_nm_grains_cm-1": {"50%": 45, "90%": 109}, "percent_of_heat_by_the_lowest_three_branches_in_100_nm_grains": 47, "lattice_thermal_diffusivity_mm2_per_s": 9.1, "isochoric_heat_capacity_MJ_per_m3_K": 1.22, "heat_carriers": {"median_free_path_nm": 210, "median_speed_km_per_s": 1.9, "median_lifetime_ps": 100, "percent_of_heat_capacity_that_carries_half_the_heat": 0.95}, "frequency_below_which_heat_is_carried_cm-1": {"50%": 30, "90%": 69}, "percent_of_heat_by_frequency_cm-1": {"0 to 20": 27, "20 to 40": 43, "40 to 60": 18, "60 to 80": 5, "80 to 100": 3, "100 to 120": 2, "over 120": 3}, "percent_of_heat_by_branch": {"1": 25, "2": 27, "3": 21, "4": 5, "5": 3, "6": 4, "7 to 24": 16}, "modes_that_carry_the_most_heat": [{"branch": 3, "at": "q = (1/11, 0, 0)", "equivalent_wavevectors": 4, "frequency_cm-1": 17, "speed_km_per_s": 3.5, "lifetime_ps": 420, "percent_of_heat": 4.2}, {"branch": 3, "at": "q = (1/11, 0, 1/5)", "equivalent_wavevectors": 8, "frequency_cm-1": 27, "speed_km_per_s": 3.6, "lifetime_ps": 200, "percent_of_heat": 4.2}, {"branch": 2, "at": "q = (1/11, 0, 0)", "equivalent_wavevectors": 4, "frequency_cm-1": 11, "speed_km_per_s": 2.2, "lifetime_ps": 730, "percent_of_heat": 2.9}, {"branch": 3, "at": "q = (1/11, 1/11, 0)", "equivalent_wavevectors": 4, "frequency_cm-1": 25, "speed_km_per_s": 3.7, "lifetime_ps": 280, "percent_of_heat": 2.7}, {"branch": 1, "at": "q = (1/11, 0, 0)", "equivalent_wavevectors": 4, "frequency_cm-1": 10, "speed_km_per_s": 2.2, "lifetime_ps": 630, "percent_of_heat": 2.6}, {"branch": 2, "at": "q = (1/11, 0, 1/5)", "equivalent_wavevectors": 8, "frequency_cm-1": 16, "speed_km_per_s": 2.2, "lifetime_ps": 340, "percent_of_heat": 2.6}, {"branch": 3, "at": "q = (0, 0, 1/5)", "equivalent_wavevectors": 2, "frequency_cm-1": 18, "speed_km_per_s": 3.5, "lifetime_ps": 400, "percent_of_heat": 2.3}, {"branch": 1, "at": "q = (1/11, 0, 1/5)", "equivalent_wavevectors": 8, "frequency_cm-1": 11, "speed_km_per_s": 1.6, "lifetime_ps": 550, "percent_of_heat": 2.1}], "heat_capacity_weighted_anharmonic_linewidth_percent_of_frequency": 0.93, "cubic_forces_at_classical_thermal_displacements_percent_of_harmonic": 19, "four_phonon_percent_of_heat_carrying_phonons_scattering": 20, "tunnelling_percent_of_conductivity": 1}, "structure": {"cell": {"a": 6.397, "c": 12.844}, "sites": [["Zn", "2a", 0, 0, 0], ["In", "4d", 0, 0.5, 0.25], ["Sn", "2b", 0, 0, 0.5], ["Sb", "8i", 0.2374, 0.2374, 0.12]], "relaxed_in": "r²SCAN+rVV10", "starting_structure": "a calculated one, made by putting other elements into a structure from the Materials Project or the Crystallography Open Database and relaxing it with the learned potential PET-OMat"}, "ground_state": {"method": "r²SCAN+rVV10", "program": "dft", "energy_above_hull_meV_per_atom": 5, "magnetic_order": "none"}, "notes_on_the_results": {"notes": ["The conductivity would be 28% higher without four-phonon scattering, and 1% lower in the relaxation-time approximation.", "Our own correction for the longest sound waves, which phono3py's mesh samples poorly, gives 13% of the conductivity.", "By the fitted force constants, the lowest optical mode at Γ is 41 cm⁻¹, moving the atoms mostly perpendicular to c, with 48% of its kinetic energy on Sb, 27% on In, 13% on Sn and 11% on Zn; and the lowest mode of the waves that double the cell, at q = (1/2, 1/2, 0), is 32 cm⁻¹, moving the atoms mostly perpendicular to c, with 52% of its kinetic energy on In and 48% on Sb. Under 40 cm⁻¹ the fit can be off by tens of cm⁻¹, and can hide a weak instability.", "A separate calculation of its harmonic spectrum, by frozen waves, found no imaginary mode at its own wavevectors.", "The remaining notes are on the crystal's structure and ground state.", "In r²SCAN+rVV10, a gap as narrow as this crystal's is often half the real one, or less."]}, "run_times": {"this_property": ["Drawing of randomly displaced supercells: 1 s on 4 vCPUs (AMD EPYC).", "r²SCAN+rVV10 single point, 144 runs: from 11 s (32 atoms, 12 k-points) to 86 s (40 atoms, 60 k-points) on 16 vCPUs, summing to 60 min.", "phono3py and FourPhonon, phonon Boltzmann transport with three-phonon scattering and randomly sampled four-phonon processes, after a fit of force constants to given forces (8 atoms, 1,210 three-phonon q-points): 2.7 min on 16 vCPUs (Intel Xeon).", "Together these used 17 vCPU-hours."]}}